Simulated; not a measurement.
{"formula": "LaSiAs3", "space_group": "Pbca", "property": "band gap", "method": {"name": "HSE06, without phonons or spin–orbit coupling", "program": "dft", "known_error": "In our tests HSE06 closed several narrow gaps, of up to 0.3 eV, and an optical one of 0.75 eV. A zero can also be false where the real crystal has a lower symmetry."}, "notes": ["The remaining notes are on the crystal's structure and ground state.", "A real form can lie above another if it is made at high pressure or temperature. DFT can also misrank two forms, as r²SCAN puts rutile above anatase, and hcp Co above bcc."], "values": {"band_gap_eV": 0.0}, "structure": {"cell": {"a": 5.942, "b": 26.599, "c": 6.026}, "sites": [["La", "8c", 0.0014, 0.091, -0.0003], ["Si", "8c", 0.0837, 0.7073, 0.9141], ["As", "8c", 0.0034, 0.1255, 0.4953], ["As", "8c", 0.0216, 0.2119, 0.9593], ["As", "8c", 0.2497, 0.0002, 0.2505]], "relaxed_in": "r²SCAN", "starting_structure": "a measured one from the Crystallography Open Database"}, "ground_state": {"method": "r²SCAN", "program": "dft", "energy_above_hull_meV_per_atom": 48, "band_gap_eV": 0.0, "magnetic_order": "none"}, "notes_on_the_results": {"notes": ["The remaining notes are on the crystal's structure and ground state.", "Another structure of this formula, one from the Materials Project in space group Pna2_1, lies 42 meV per atom below the crystal."]}, "run_times": {"this_property": ["HSE06 single point with band energies (40 atoms, 9 k-points, bands at 9 k-points): 87 s on 32 vCPUs (Intel Xeon)."]}}